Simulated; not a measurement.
{"material": "amorphous SiO₂/largely crystalline HfO₂ with an oxide layer of 75% Tc and 25% Te", "family": "dipole layers between amorphous silica and largely crystalline hafnia", "design": {"dopant": "Te", "codopant": "Tc", "share": 75}, "added_cations_1e14_per_cm2": {"Tc": 5.44, "Te": 1.81}, "method": "Learned potentials made this structure. NEP89 quenched the two films, and PET-MAD relaxed them, and then, with every mass set to 25 u, melted the middle of the stack at 5000 K, held it at 3200 K for 4.5 ps, cooled it to 1400 K in 9 ps and then to 100 K, and relaxed it. r²SCAN at 500 eV (PAW, Γ point, dipole correction) then relaxed it for up to 12 steps, towards 0.12 eV/Å. Atoms tagged 0 stayed where the potentials put them, and those tagged 2 moved as one body. The undoped stacks' and crystalline oxides' values were calculated beforehand in the DFT code, with the same PAW files. A threshold shift is the vacuum step of a blank, which is the same stack with a layer of HfO₂, less this stack's. In trials with Tc alone, no chain of bonds joined the silica to the hafnia in 8 of 11 cells. The shift of such a cell is that of two separate faces with the oxide between them, and not of a bonded gate stack.", "check_against_measurements": "This method missed its check: for six elements, differences between mean shifts were 0.32 V off, where 0.25 was allowed and predicting no change gives 0.44. That supports a large change's direction, and not its size. The other quantities are unchecked. No measured shift was compared for Tc. No measured shift was compared for Te.", "limits": "There is no silicon channel, gate metal or fixed charge, and the layer was put at the interface by hand. The potentials have no explicit long-range electrostatics. PET-MAD's energies favour large dipoles more than r²SCAN's do, so it probably exaggerates differences between layers. The slab's free faces can set its gap. The melt's height is fixed by an assumed volume for each oxide, which the added thickness mostly repeats.", "note": "This is one small glass. Its step scatters from glass to glass by 0.6 to 1.2 V, depending on the layer, so only the mean of many is a prediction. A state's shares are as the DFT code divides it among the atoms, and another division would give other shares.", "zero_of_the_shifts": "The blank only adds HfO₂ to HfO₂, which should shift nothing, yet its vacuum step lies 0.26 ± 0.05 V from that of the stack with no layer, for an unknown cause. So the zero of these shifts is unsure by about that much, and those from the blank were mostly more negative than the measured ones.", "left_out_of_the_mean_because": "the gap was under 0.2 eV", "r2SCAN": {"vacuum_step_hafnia_less_silica_eV": 0.35, "slab_gap_eV": 0.018, "highest_filled_state_shares": {"Si": 0.0, "O": 0.43, "Hf": 0.03, "Te": 0.0, "Tc": 0.54}, "lowest_empty_state_shares": {"Si": 0.02, "O": 0.44, "Hf": 0.0, "Te": 0.0, "Tc": 0.54}, "threshold_shift_V": -0.746, "largest_force_left_eV_per_angstrom": 0.11, "dopants": {"Tc": {"effective_coordination_number": 4.05, "oxygen_bond_angstrom": 1.756, "share_of_its_oxygens_on_Si": 0.08, "share_of_its_oxygens_on_Hf": 0.58}, "Te": {"effective_coordination_number": 3.05, "oxygen_bond_angstrom": 1.896, "share_of_its_oxygens_on_Si": 0.17, "share_of_its_oxygens_on_Hf": 0.83}}, "Si_O_Si_bridges": 45, "oxygens_on_one_Si": 6, "O_O_bonds": 1}, "structure_from_the_learned_potentials": {"cell_angstrom": [10.5, 10.5, 33.0], "elements": "Si O O Si Si Si Si O O Si Si O Si O O O O O O Si O O Si O O O O Si O Si O Si O O O O O O Si O O O Si O Si O Si Si O Si O Si Si O O Si O O O O O O O Si O Si O O O O O O O O O O Hf O O O O O O Hf Hf O Hf Hf Hf Hf O Hf O O Hf Hf Hf O O O O O O Hf Hf O O O O O O O Hf O O Hf O O O O O Hf O Hf O O O O O O O Hf O Hf O Hf Hf O O O Hf O Hf Hf O O Te O Tc O O Tc O O O O O O O Tc Tc O O O O O O O O O Tc O Tc O Te O O", "tags": "111001111100101010001101100110101000101010111000011100101001101101110101111211211211111112111211211121221121112122111221211122121221121121112211111111111111111111111111111111111", "positions_angstrom": [[9.052, 1.03, 13.631], [4.168, 4.234, 10.947], [1.626, 5.84, 11.117], [3.596, 3.694, 6.739], [5.059, 10.08, 8.559], [7.555, 3.312, 12.553], [2.4, 5.037, 14.182], [9.475, 10.206, 12.816], [7.704, 1.77, 13.065], [1.707, 7.078, 12.169], [6.963, 6.134, 8.327], [6.933, 4.547, 8.617], [9.767, 9.033, 11.759], [4.485, 0.013, 5.349], [6.062, 3.842, 12.812], [4.47, 0.942, 7.863], [9.958, 0.114, 9.856], [0.477, 1.61, 8.006], [4.698, 9.013, 7.411], [1.615, 8.083, 7.198], [3.992, 2.339, 12.762], [10.155, 5.736, 9.489], [4.222, 6.594, 6.692], [0.067, 3.743, 11.393], [7.898, 3.477, 10.974], [10.227, 4.294, 7.348], [6.672, 10.283, 8.726], [4.152, 9.027, 11.355], [7.519, 5.653, 15.911], [5.058, 1.201, 6.346], [9.022, 0.625, 15.195], [3.952, 9.093, 5.948], [0.211, 9.553, 10.523], [4.401, 7.62, 5.411], [2.312, 8.982, 5.989], [0.42, 6.954, 7.126], [1.906, 6.5, 13.674], [8.428, 6.353, 7.624], [4.263, 3.113, 9.743], [5.656, 6.439, 7.434], [0.293, 7.886, 12.267], [4.059, 3.789, 8.287], [3.171, 1.358, 11.774], [3.372, 1.836, 10.225], [7.195, 3.228, 9.533], [4.502, 2.638, 5.895], [7.608, 0.792, 7.827], [0.862, 3.185, 7.823], [8.03, 2.126, 8.698], [6.975, 7.653, 11.092], [10.112, 2.218, 13.494], [0.688, 4.79, 10.327], [9.959, 5.845, 7.865], [2.048, 3.235, 6.723], [8.315, 8.529, 11.265], [10.395, 0.1, 8.26], [6.803, 7.145, 9.581], [1.39, 3.783, 9.25], [3.802, 5.15, 6.091], [4.265, 9.535, 9.826], [3.718, 10.38, 12.136], [8.996, 0.065, 7.398], [1.573, 3.86, 13.466], [4.494, 3.85, 12.507], [0.916, 9.347, 7.999], [0.736, 2.852, 12.572], [5.774, 2.535, 9.828], [5.635, 8.396, 11.663], [6.688, 1.162, 6.511], [1.597, 1.573, 12.061], [2.917, 7.122, 7.607], [7.268, 6.288, 11.938], [9.367, 0.833, 17.743], [3.861, 5.441, 22.952], [9.111, 7.518, 23.874], [6.784, 0.292, 27.651], [4.971, 4.319, 21.634], [2.11, 9.246, 20.987], [8.714, 6.068, 26.011], [0.782, 3.01, 18.918], [4.628, 8.324, 21.83], [9.978, 4.028, 25.27], [10.224, 4.209, 17.0], [1.848, 3.408, 17.13], [10.345, 1.099, 19.592], [8.101, 5.286, 23.558], [1.429, 4.268, 20.81], [5.916, 7.705, 20.18], [0.106, 2.369, 24.164], [5.312, 5.868, 26.521], [10.381, 5.498, 22.391], [5.718, 2.338, 24.516], [4.065, 2.786, 23.191], [3.625, 9.46, 26.479], [5.663, 10.019, 22.89], [10.349, 6.006, 24.678], [7.651, 7.646, 25.305], [3.861, 0.2, 23.461], [1.055, 1.836, 16.136], [6.396, 3.664, 22.896], [6.696, 4.87, 27.495], [4.098, 6.313, 17.201], [0.416, 7.569, 25.775], [5.544, 9.911, 26.461], [5.223, 6.909, 23.298], [6.473, 8.47, 23.825], [7.458, 2.735, 25.561], [6.222, 6.133, 24.8], [6.441, 1.264, 22.526], [3.565, 7.8, 24.093], [2.036, 2.531, 25.396], [2.101, 7.758, 18.466], [2.788, 0.603, 25.223], [6.11, 7.939, 26.631], [1.042, 1.718, 21.023], [4.654, 2.061, 19.184], [6.238, 6.194, 21.675], [6.43, 0.324, 24.844], [4.67, 4.155, 25.498], [2.234, 5.022, 18.65], [3.558, 6.6, 27.023], [2.931, 4.099, 24.468], [6.847, 9.301, 21.256], [7.683, 2.556, 21.548], [8.593, 9.326, 25.922], [9.937, 0.86, 25.366], [1.579, 3.514, 22.818], [8.949, 2.455, 27.6], [2.035, 6.129, 21.04], [1.885, 5.694, 24.988], [4.505, 1.346, 26.047], [2.693, 1.566, 22.108], [4.425, 0.106, 18.008], [8.226, 0.984, 26.482], [3.615, 2.834, 17.744], [10.292, 9.259, 24.649], [8.35, 4.111, 26.696], [4.318, 8.212, 19.16], [1.42, 0.862, 23.531], [4.497, 5.884, 19.92], [2.508, 7.727, 25.779], [1.503, 9.658, 25.527], [2.437, 7.744, 22.174], [2.868, 9.709, 19.252], [1.356, 0.189, 18.415], [5.888, 6.51, 14.155], [0.052, 0.263, 16.43], [8.887, 7.684, 17.15], [8.715, 9.455, 21.197], [8.642, 7.5, 21.239], [2.977, 7.962, 11.665], [8.664, 5.898, 22.1], [9.342, 9.812, 22.745], [8.343, 4.428, 13.488], [8.522, 0.755, 20.743], [6.885, 9.13, 18.77], [7.901, 4.446, 18.188], [9.919, 9.42, 19.934], [8.492, 7.36, 14.114], [7.364, 6.984, 17.025], [7.455, 6.086, 13.78], [8.192, 4.637, 21.016], [3.77, 0.74, 20.467], [6.749, 6.551, 18.622], [5.944, 3.14, 20.312], [10.223, 5.344, 19.58], [6.294, 8.068, 16.268], [9.004, 2.74, 19.671], [3.276, 3.379, 20.713], [2.29, 4.78, 15.755], [9.497, 4.136, 18.579], [0.974, 8.074, 23.335], [3.291, 6.458, 18.648], [9.208, 2.539, 22.79], [6.296, 10.394, 17.528], [6.509, 1.494, 18.48], [3.896, 4.884, 13.569]]}, "structure_after_r2SCAN": {"cell_angstrom": [10.5, 10.5, 33.0], "elements": "Si O O Si Si Si Si O O Si Si O Si O O O O O O Si O O Si O O O O Si O Si O Si O O O O O O Si O O O Si O Si O Si Si O Si O Si Si O O Si O O O O O O O Si O Si O O O O O O O O O O Hf O O O O O O Hf Hf O Hf Hf Hf Hf O Hf O O Hf Hf Hf O O O O O O Hf Hf O O O O O O O Hf O O Hf O O O O O Hf O Hf O O O O O O O Hf O Hf O Hf Hf O O O Hf O Hf Hf O O Te O Tc O O Tc O O O O O O O Tc Tc O O O O O O O O O Tc O Tc O Te O O", "tags": "111001111100101010001101100110101000101010111000011100101001101101110101111211211211111112111211211121221121112122111221211122121221121121112211111111111111111111111111111111111", "positions_angstrom": [[9.042, 1.058, 13.675], [4.138, 4.239, 10.947], [1.636, 5.877, 11.088], [3.596, 3.694, 6.739], [5.059, 10.08, 8.559], [7.57, 3.348, 12.559], [2.412, 5.062, 14.195], [9.433, 10.209, 12.872], [7.709, 1.807, 13.081], [1.734, 7.1, 12.156], [6.963, 6.134, 8.327], [6.933, 4.547, 8.617], [9.781, 9.072, 11.789], [4.485, 0.013, 5.349], [6.072, 3.874, 12.767], [4.47, 0.942, 7.863], [9.939, 0.139, 9.852], [0.477, 1.61, 8.006], [4.698, 9.013, 7.411], [1.615, 8.083, 7.198], [4.017, 2.344, 12.76], [10.154, 5.732, 9.486], [4.222, 6.594, 6.692], [0.098, 3.776, 11.417], [7.927, 3.496, 10.973], [10.227, 4.294, 7.348], [6.672, 10.283, 8.726], [4.19, 9.033, 11.361], [7.568, 5.881, 16.022], [5.058, 1.201, 6.346], [9.002, 0.718, 15.252], [3.952, 9.093, 5.948], [0.226, 9.646, 10.568], [4.401, 7.62, 5.411], [2.312, 8.982, 5.989], [0.42, 6.954, 7.126], [1.916, 6.51, 13.652], [8.428, 6.353, 7.624], [4.268, 3.12, 9.748], [5.656, 6.439, 7.434], [0.348, 7.949, 12.26], [4.059, 3.789, 8.287], [3.19, 1.365, 11.776], [3.393, 1.831, 10.224], [7.207, 3.236, 9.542], [4.502, 2.638, 5.895], [7.608, 0.792, 7.827], [0.862, 3.185, 7.823], [8.03, 2.126, 8.698], [7.017, 7.664, 11.101], [10.132, 2.212, 13.489], [0.701, 4.804, 10.327], [9.959, 5.845, 7.865], [2.048, 3.235, 6.723], [8.361, 8.548, 11.222], [10.395, 0.1, 8.26], [6.811, 7.125, 9.6], [1.39, 3.783, 9.25], [3.802, 5.15, 6.091], [4.276, 9.53, 9.828], [3.735, 10.384, 12.137], [8.996, 0.065, 7.398], [1.587, 3.864, 13.505], [4.501, 3.864, 12.506], [0.916, 9.347, 7.999], [0.757, 2.868, 12.59], [5.782, 2.556, 9.846], [5.686, 8.433, 11.663], [6.688, 1.162, 6.511], [1.623, 1.6, 12.068], [2.917, 7.122, 7.607], [7.317, 6.329, 11.986], [9.311, 1.161, 17.809], [3.759, 5.623, 23.105], [8.983, 7.714, 24.02], [6.654, 0.481, 27.791], [4.865, 4.508, 21.782], [1.988, 9.487, 21.187], [8.584, 6.258, 26.151], [0.673, 3.2, 18.996], [4.494, 8.517, 21.955], [9.848, 4.217, 25.41], [10.248, 4.55, 17.156], [1.756, 3.591, 17.204], [10.197, 1.293, 19.715], [7.975, 5.496, 23.702], [1.333, 4.466, 20.971], [5.779, 7.917, 20.29], [-0.023, 2.564, 24.325], [5.182, 6.058, 26.661], [10.263, 5.699, 22.576], [5.587, 2.517, 24.661], [3.946, 2.976, 23.32], [3.495, 9.649, 26.619], [5.547, 10.21, 23.004], [10.213, 6.2, 24.829], [7.521, 7.836, 25.445], [3.75, 0.397, 23.606], [0.997, 2.008, 16.215], [6.291, 3.867, 23.03], [6.566, 5.059, 27.635], [3.908, 6.617, 17.281], [0.286, 7.758, 25.915], [5.414, 10.1, 26.601], [5.098, 7.111, 23.429], [6.334, 8.674, 23.974], [7.328, 2.924, 25.702], [6.077, 6.333, 24.933], [6.326, 1.464, 22.68], [3.439, 7.992, 24.23], [1.906, 2.721, 25.536], [1.938, 7.98, 18.617], [2.658, 0.792, 25.364], [5.98, 8.128, 26.771], [0.938, 1.939, 21.108], [4.516, 2.277, 19.338], [6.118, 6.408, 21.795], [6.3, 0.513, 24.984], [4.54, 4.344, 25.638], [2.138, 5.239, 18.749], [3.428, 6.789, 27.163], [2.81, 4.295, 24.611], [6.717, 9.472, 21.371], [7.563, 2.747, 21.695], [8.463, 9.515, 26.062], [9.807, 1.049, 25.506], [1.462, 3.705, 22.947], [8.819, 2.645, 27.74], [1.951, 6.317, 21.19], [1.755, 5.884, 25.129], [4.375, 1.535, 26.188], [2.562, 1.747, 22.246], [4.206, 0.331, 18.136], [8.096, 1.173, 26.622], [3.495, 3.049, 17.889], [10.159, 9.452, 24.81], [8.221, 4.3, 26.836], [4.148, 8.425, 19.317], [1.296, 1.066, 23.665], [4.384, 6.1, 19.981], [2.378, 7.916, 25.919], [1.373, 9.848, 25.667], [2.306, 7.943, 22.332], [2.715, 9.911, 19.426], [1.219, 0.384, 18.545], [5.951, 6.577, 14.187], [-0.011, 0.457, 16.568], [8.781, 8.019, 17.275], [8.618, 9.666, 21.378], [8.602, 7.705, 21.352], [3.033, 7.953, 11.672], [8.549, 6.099, 22.241], [9.192, 10.035, 22.935], [8.348, 4.445, 13.525], [8.38, 0.962, 20.869], [6.628, 9.339, 18.827], [7.898, 4.7, 18.285], [9.791, 9.676, 20.05], [8.63, 7.379, 14.099], [7.308, 7.22, 17.117], [7.521, 6.141, 13.832], [8.058, 4.876, 21.133], [3.668, 0.937, 20.621], [6.653, 6.768, 18.698], [5.835, 3.325, 20.461], [10.175, 5.54, 19.784], [6.214, 8.216, 16.295], [8.928, 2.986, 19.833], [3.176, 3.581, 20.837], [2.296, 4.871, 15.773], [9.473, 4.362, 18.718], [0.844, 8.264, 23.486], [3.144, 6.687, 18.756], [9.087, 2.734, 22.932], [6.045, 10.614, 17.608], [6.34, 1.665, 18.591], [3.905, 4.883, 13.581]]}, "run_times": ["melt and quench of 2 cells with the learned potential PET-MAD, 64 runs (177 atoms): 2,347 to 5,969 s each on 4 vCPUs (AMD EPYC, Intel Xeon).", "r²SCAN relaxation, 125 runs (177 atoms): 145 to 1,381 s each on 16 vCPUs (AMD EPYC, Intel Xeon).", "HSE06 single point, 3 runs (177 atoms): 746 to 1,164 s each on 16 vCPUs (AMD EPYC)."]}